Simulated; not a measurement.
{"formula": "Pb2CoTeO6", "space_group": "P-1", "property": "effective masses", "method": {"name": "r²SCAN+U without spin–orbit coupling or phonons, as the bare bands' conductivity masses, averaged over each edge's carriers at 300 K", "program": "The DFT code and BoltzTraP2 26.3.1"}, "notes": ["A carrier's mass is the harmonic mean over directions.", "The distance to the next band is the least at one k-point, among the states within 0.1 eV of the edge.", "The moments are held in their order, which a real crystal may have lost at 300 K. Another order, even of nearly the same energy, can halve or double a heavy mass.", "These masses can depend strongly on the U, and with the same U two codes differed by a quarter in one of our tests. Real carriers in such a crystal may hop as small polarons, which are left out.", "The remaining notes are on the crystal's structure and ground state.", "In our tests on oxides, the gap in r²SCAN with a U missed measured ones by 0.5 eV on average, and was about as often too wide as too narrow.", "r²SCAN+U can choose the wrong magnetic order, or give one to a crystal that really has none.", "With a U, an order of the d orbitals can distort a crystal far more than it really does."], "caution": "Some of these results are doubtful; see the notes after them.", "values": {"electron_mass_mₑ": 0.64, "electron_masses_by_direction_mₑ": {"at 10° from [110]": 0.52, "at 24° from [1−11]": 0.69, "at 11° from [10−1]": 0.77}, "electron_density_of_states_mass_mₑ": 0.64, "effective_density_of_conduction_states_at_300_K_per_cm3": 1.3e+19, "distance_to_the_next_conduction_band_of_its_spin_eV": 0.68, "hole_mass_mₑ": 3.2, "hole_masses_by_direction_mₑ": {"at 13° from [01−1]": 2.4, "at 9° from [1−1−1]": 3.6, "at 12° from a": 4.3}, "hole_density_of_states_mass_mₑ": 6.8, "effective_density_of_valence_states_at_300_K_per_cm3": 4.4e+20, "distance_to_the_next_valence_band_of_its_spin_eV": 0.01}, "structure": {"cell": {"a": 5.638, "b": 5.659, "c": 5.66, "alpha": 60.42, "beta": 60.98, "gamma": 60.25}, "sites": [["Pb", "2i", 0.2463, 0.2514, 0.2583], ["Co", "1a", 0, 0, 0], ["Te", "1h", 0.5, 0.5, 0.5], ["O", "2i", 0.2222, 0.3011, 0.714], ["O", "2i", 0.2459, 0.7816, 0.6952], ["O", "2i", 0.3157, 0.7347, 0.2068]], "relaxed_in": "r²SCAN+U (U = 2.3 eV on Co)", "starting_structure": "a calculated one from the Materials Project"}, "ground_state": {"method": "r²SCAN+U", "program": "dft", "energy_above_hull_meV_per_atom": 27, "magnetic_order": "antiferromagnetic"}, "notes_on_the_results": {"notes": ["The magnetic cell is twice as large as the crystal's primitive cell. That folds the bands, so the next band can be the same one, brought from another wavevector.", "The remaining notes are on the crystal's structure and ground state.", "The crystal's relaxation began in space group C2/m with 10 atoms in the primitive cell, and didn't keep that symmetry."], "on_the_method": {"known_error": "We have no test on magnets or on bands as narrow as its holes', whose masses depend strongly on the functional and the U, and whose real carriers often hop as small polarons."}}, "run_times": {"this_property": ["r²SCAN+U single point with band energies, 6 runs (20 atoms, 196 k-points, spin-polarised): from 37 s (bands at 1 k-point) to 82 s (bands at 320 k-points) on 16 vCPUs (AMD EPYC), summing to 6.1 min.", "BoltzTraP2, band interpolation and Boltzmann transport (20 atoms, 10 bands, 643 irreducible k-points): 7 s on 4 vCPUs (AMD EPYC).", "Together these used 98 vCPU-minutes."]}}